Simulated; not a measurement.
{"formula": "Y2CuB4O10", "space_group": "P2_1/c", "property": "magnetic ordering temperature, exchange couplings and magnons", "method": {"name": "r²SCAN+U (U = 3 eV on Cu) fit to collinear orders' energies, with a classical Monte Carlo", "program": "The DFT code and UppASD 6.0.2", "known_error": "Our tests had too few crystals with such spins to give its error."}, "notes": ["These values belong to the calculated collinear order, which may well not be the real one, and another order would have others.", "The couplings are from the energies of collinear orders, with the relaxed crystal held. 13 runs were made, in cells of up to 68 atoms. The k-meshes have 16 to 36 points.", "Without a U, this fit gave KCuF₃ five times its measured temperature, so with spins on Cu its temperatures may be far too high.", "The Curie–Weiss temperature is much rougher than an ordering temperature, and can have the wrong sign where couplings compete.", "A coupling's neighbours are the number of such pairs that an atom of its first site has, on average.", "With the same couplings, quantum spins S would have mean-field and Curie–Weiss temperatures (S + 1)/S times as large as these classical ones.", "With a U the couplings and magnons may still be too strong. Classical spins order too low, which can hide that in the temperature.", "The remaining notes are on the crystal's structure and ground state.", "In our tests on ten oxides and oxychlorides of divalent Cu, the gap in r²SCAN with a U missed measured ones by 0.4 eV on average, and was from 1.0 too narrow to 0.4 too wide.", "r²SCAN+U can choose the wrong magnetic order, or give one to a crystal that really has none."], "caution": "The crystal's structure or ground state is in some doubt; see the notes after the results.", "structure": {"cell": {"a": 4.562, "b": 7.259, "c": 9.327, "beta": 90.56}, "sites": [["Y", "4e", 0.0035, 0.1038, 0.6657], ["Cu", "2a", 0, 0, 0], ["B", "4e", 0.4625, 0.734, 0.0824], ["B", "4e", 0.4705, 0.0983, 0.1604], ["O", "4e", 0.2159, 0.5899, 0.3365], ["O", "4e", 0.2332, 0.6123, 0.0429], ["O", "4e", 0.3228, 0.587, 0.6383], ["O", "4e", 0.3418, 0.1677, 0.2979], ["O", "4e", 0.3543, 0.2189, 0.0441]], "relaxed_in": "r²SCAN+U (U = 3 eV on Cu)", "starting_structure": "a guess, made by putting other elements into another crystal's structure, and relaxing or resizing it with learned potentials"}, "values": {"curie_temperature_K": 0.29, "mean_field_temperature_K": 0.81, "curie_weiss_temperature_K": 0.81, "model_keeps_the_order": true, "magnon_bandwidth_meV": 0.84, "spin_wave_stiffness_meV_Å2": 0.61, "exchange_stiffness_pJ_per_m": 0.0, "mean_spins_with_what_they_induce_μB": {"Cu": 1.0}, "chief_couplings": [{"pair": "Cu–Cu", "distance_Å": 4.56, "neighbours": 2, "J_meV": 0.1}, {"pair": "Cu–Cu", "distance_Å": 5.91, "neighbours": 4, "J_meV": 0.0}, {"pair": "Cu–Cu", "distance_Å": 7.44, "neighbours": 4, "J_meV": 0.0}, {"pair": "Cu–Cu", "distance_Å": 8.57, "neighbours": 2, "J_meV": 0.0}]}, "ground_state": {"method": "r²SCAN+U", "program": "dft", "energy_above_hull_meV_per_atom": 2, "magnetic_order": "ferromagnetic", "kind_of_order_is_decided_in_this_method": false}, "notes_on_the_results": {"notes": ["They are fitted to E = −Σ J e·e over pairs of unit vectors, so a positive J favours parallel spins. There are 5 couplings, out to 8.6 Å, which take in those of longer bonds. Of the couplings, 1 is too small to tell from none, and taken as none. The fit has no separate term for 2 bonds within that reach, the shortest at 7.49 Å, so their couplings are either missing or taken in by others. The fit misses the energies by 0.00 meV per spin, where those energies span 0.21 meV per spin.", "All of one atom's couplings add up to: Cu +0.21 meV.", "In the model this order is stable against every small turn, so no spiral, canting or other order lies lower.", "The magnons are from linear spin-wave theory without anisotropy. Their stiffness is the geometric mean of three principal values that run from 0.14 to 4.0 meV Å².", "The remaining notes are on the crystal's structure and ground state.", "The magnetic order is undecided, since the lowest states are too close to rank with confidence."]}, "run_times": {"this_property": ["r²SCAN+U single point, 13 runs (spin-polarised): from 11 s (34 atoms, 36 k-points) to 52 s (68 atoms, 24 k-points) on 16 vCPUs (AMD EPYC), summing to 6.5 min.", "UppASD, classical Heisenberg Monte Carlo temperature scan with the model's ground state and spin waves (2 spins and 12 couplings per cell, supercells of some thousands of spins): 19 s on 16 vCPUs (AMD EPYC).", "Together these used 1.8 vCPU-hours."]}}